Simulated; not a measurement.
{"series": "H in the O vacancy → the vacancy + H on a nearby anion, in a cell of charge +1, at the vacancy that O227 leaves in a stack of amorphous HfO₂ on amorphous InGa₃Zn₂O₈, and in stacks made from the same glass, by the channel's share of In among In and Ga", "what_changes": "the channel's share of In among In and Ga, and with it the glass's own bonds and built-in field, as it rearranged when its cations were replaced. So a change between members is partly an accident of this small cell, and needn't have the sign of the mean over a film", "about": "These values are gathered from the members' own records, and the series may have further members that aren't given here. A pair of members is compared in the methods that have both. The methods disagree on it if two put it in opposite orders, each by more than any stated margin, and it's otherwise too close to tell if one is within that margin. Signs are counted likewise. A percentage is null where the mean size is within the margin. Agreement between methods doesn't show that they're right.", "quantities": [{"quantity": "the barrier from the start, in eV", "methods_and_checks": ["Plane-wave PAW DFT, with waves that fade out about a cutoff of 510 eV and end at 561, the one k-point (¼, ¼, ¼) and 0.01 eV of Gaussian smearing. A learned potential proposed each route, and r²SCAN and HSE06 each relaxed its ends and its elastic band, unless a member's note says otherwise. The other hybrids are single points on HSE06's path, and the other functionals on r²SCAN's. Each member has its own lowest route, so the partner atoms can differ, as well as what the series changes. A route has a start and an end. Each is this route's own local minimum, with the reactants or the products side by side, and their lowest form can lie well under it. Against 10 measured activation energies of H₂'s reaction with dangling bonds and of the H's loss, with zero-point terms, HSE06 was 0.35 eV off on average (16% of their size). That missed our marks, but beat predicting no change between like cases. The others' mean misses were: HISS 0.36 eV (17%), r²SCAN 0.39 eV (18%). At the Si and Ge of a channel, its barriers counted from H₂ in the gas were on average 0.33 eV too low (21%), and its energies to free an H atom 0.48 eV too high (18%). Some of the measured barriers count from H₂ dissolved in the oxide, which could move that first error by 0.1 eV (6%) either way. Those are all in Si, SiGe, SiC or SiO₂, and no other material's, passivant's or step's energy was checked."], "members": [{"member": "25%: a vacancy of O, with amorphous InGa₃Zn₂O₈", "HSE06": 0.78, "HISS": 1.0, "r²SCAN": 0.75}, {"member": "50%: a vacancy of O, with amorphous InGaZnO₄", "note": "In r²SCAN another route's end, with the products placed otherwise, lies 0.22 eV under this one's, so the barrier from there is that much higher.", "HSE06": 1.21, "HISS": 1.47, "r²SCAN": 1.15}, {"member": "75%: a vacancy of O, with amorphous In₃GaZn₂O₈", "note": "In r²SCAN another route's end, with the products placed otherwise, lies 0.38 eV under this one's, so the barrier from there is that much higher. The two paths differ in whether In26–H261 changes, so some of the functionals' spread may come from that.", "HSE06": 1.19, "HISS": 1.4, "r²SCAN": 1.18}], "agreement": {"margin": 0.05, "all methods": {"on_each_member's_sign": {"agree": 3, "disagree": 0}, "on_each_pair's_order": {"agree": 2, "disagree": 0, "too_close_to_tell": 1}}, "HISS against HSE06": {"on_each_member's_sign": {"agree": 3, "disagree": 0}, "on_each_pair's_order": {"agree": 2, "disagree": 0, "too_close_to_tell": 1}, "mean_difference": 0.23, "mean_absolute_difference_as_percent_of_the_mean_size": 21.7, "mean_absolute_difference_in_changes_between_members_as_percent_of_their_mean_size": 11.6}, "r²SCAN against HSE06": {"on_each_member's_sign": {"agree": 3, "disagree": 0}, "on_each_pair's_order": {"agree": 2, "disagree": 0, "too_close_to_tell": 1}, "mean_difference": -0.0333, "mean_absolute_difference_as_percent_of_the_mean_size": 3.1, "mean_absolute_difference_in_changes_between_members_as_percent_of_their_mean_size": 11.6}}}, {"quantity": "the reverse barrier, in eV", "methods_and_checks": ["Plane-wave PAW DFT, with waves that fade out about a cutoff of 510 eV and end at 561, the one k-point (¼, ¼, ¼) and 0.01 eV of Gaussian smearing. A learned potential proposed each route, and r²SCAN and HSE06 each relaxed its ends and its elastic band, unless a member's note says otherwise. The other hybrids are single points on HSE06's path, and the other functionals on r²SCAN's. Each member has its own lowest route, so the partner atoms can differ, as well as what the series changes. A route has a start and an end. Each is this route's own local minimum, with the reactants or the products side by side, and their lowest form can lie well under it. Against 10 measured activation energies of H₂'s reaction with dangling bonds and of the H's loss, with zero-point terms, HSE06 was 0.35 eV off on average (16% of their size). That missed our marks, but beat predicting no change between like cases. The others' mean misses were: HISS 0.36 eV (17%), r²SCAN 0.39 eV (18%). At the Si and Ge of a channel, its barriers counted from H₂ in the gas were on average 0.33 eV too low (21%), and its energies to free an H atom 0.48 eV too high (18%). Some of the measured barriers count from H₂ dissolved in the oxide, which could move that first error by 0.1 eV (6%) either way. Those are all in Si, SiGe, SiC or SiO₂, and no other material's, passivant's or step's energy was checked."], "members": [{"member": "25%: a vacancy of O, with amorphous InGa₃Zn₂O₈", "HSE06": 0.82, "HISS": 0.87, "r²SCAN": 0.72}, {"member": "50%: a vacancy of O, with amorphous InGaZnO₄", "note": "In r²SCAN another route's end, with the products placed otherwise, lies 0.22 eV under this one's, so the barrier from there is that much higher.", "HSE06": 0.54, "HISS": 0.58, "r²SCAN": 0.41}, {"member": "75%: a vacancy of O, with amorphous In₃GaZn₂O₈", "note": "In r²SCAN another route's end, with the products placed otherwise, lies 0.38 eV under this one's, so the barrier from there is that much higher. The two paths differ in whether In26–H261 changes, so some of the functionals' spread may come from that.", "HSE06": 0.88, "HISS": 0.9, "r²SCAN": 0.76}], "agreement": {"margin": 0.05, "all methods": {"on_each_member's_sign": {"agree": 3, "disagree": 0}, "on_each_pair's_order": {"agree": 2, "disagree": 0, "too_close_to_tell": 1}}, "HISS against HSE06": {"on_each_member's_sign": {"agree": 3, "disagree": 0}, "on_each_pair's_order": {"agree": 2, "disagree": 0, "too_close_to_tell": 1}, "mean_difference": 0.0367, "mean_absolute_difference_as_percent_of_the_mean_size": 4.9, "mean_absolute_difference_in_changes_between_members_as_percent_of_their_mean_size": 8.8}, "r²SCAN against HSE06": {"on_each_member's_sign": {"agree": 3, "disagree": 0}, "on_each_pair's_order": {"agree": 2, "disagree": 0, "too_close_to_tell": 1}, "mean_difference": -0.117, "mean_absolute_difference_as_percent_of_the_mean_size": 15.6, "mean_absolute_difference_in_changes_between_members_as_percent_of_their_mean_size": 8.8}}}, {"quantity": "the reaction energy, in eV", "methods_and_checks": ["Plane-wave PAW DFT, with waves that fade out about a cutoff of 510 eV and end at 561, the one k-point (¼, ¼, ¼) and 0.01 eV of Gaussian smearing. A learned potential proposed each route, and r²SCAN and HSE06 each relaxed its ends and its elastic band, unless a member's note says otherwise. The other hybrids are single points on HSE06's path, and the other functionals on r²SCAN's. Each member has its own lowest route, so the partner atoms can differ, as well as what the series changes. A route has a start and an end. Each is this route's own local minimum, with the reactants or the products side by side, and their lowest form can lie well under it. Against 10 measured activation energies of H₂'s reaction with dangling bonds and of the H's loss, with zero-point terms, HSE06 was 0.35 eV off on average (16% of their size). That missed our marks, but beat predicting no change between like cases. The others' mean misses were: HISS 0.36 eV (17%), r²SCAN 0.39 eV (18%). At the Si and Ge of a channel, its barriers counted from H₂ in the gas were on average 0.33 eV too low (21%), and its energies to free an H atom 0.48 eV too high (18%). Some of the measured barriers count from H₂ dissolved in the oxide, which could move that first error by 0.1 eV (6%) either way. Those are all in Si, SiGe, SiC or SiO₂, and no other material's, passivant's or step's energy was checked."], "members": [{"member": "25%: a vacancy of O, with amorphous InGa₃Zn₂O₈", "HSE06": -0.04, "HISS": 0.13, "r²SCAN": 0.03}, {"member": "50%: a vacancy of O, with amorphous InGaZnO₄", "note": "In r²SCAN another route's end, with the products placed otherwise, lies 0.22 eV under this one's, so the barrier from there is that much higher.", "HSE06": 0.67, "HISS": 0.89, "r²SCAN": 0.74}, {"member": "75%: a vacancy of O, with amorphous In₃GaZn₂O₈", "note": "In r²SCAN another route's end, with the products placed otherwise, lies 0.38 eV under this one's, so the barrier from there is that much higher. The two paths differ in whether In26–H261 changes, so some of the functionals' spread may come from that.", "HSE06": 0.32, "HISS": 0.5, "r²SCAN": 0.42}], "agreement": {"margin": 0.05, "all methods": {"on_each_member's_sign": {"agree": 2, "disagree": 0, "too_close_to_tell": 1}, "on_each_pair's_order": {"agree": 3, "disagree": 0}}, "HISS against HSE06": {"on_each_member's_sign": {"agree": 2, "disagree": 0, "too_close_to_tell": 1}, "on_each_pair's_order": {"agree": 3, "disagree": 0}, "mean_difference": 0.19, "mean_absolute_difference_as_percent_of_the_mean_size": 55.3, "mean_absolute_difference_in_changes_between_members_as_percent_of_their_mean_size": 7.0}, "r²SCAN against HSE06": {"on_each_member's_sign": {"agree": 2, "disagree": 0, "too_close_to_tell": 1}, "on_each_pair's_order": {"agree": 3, "disagree": 0}, "mean_difference": 0.08, "mean_absolute_difference_as_percent_of_the_mean_size": 23.3, "mean_absolute_difference_in_changes_between_members_as_percent_of_their_mean_size": 4.2}}}]}